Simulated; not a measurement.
{"formula": "CdIn2GeN4", "space_group": "I-42m", "property": "effective masses", "method": {"name": "r²SCAN without spin–orbit coupling or phonons, as the bare bands' conductivity masses, averaged over each edge's carriers at 300 K", "program": "The DFT code and BoltzTraP2 26.3.1"}, "notes": ["A carrier's mass is the harmonic mean over directions.", "The distance to the next band is the least at one k-point, among the states within 0.1 eV of the edge."], "caution": "Some of these results are doubtful; see the notes after them.", "values": {"electron_mass_mₑ": 0.077, "electron_masses_by_direction_mₑ": {"in the ab plane": 0.084, "along c": 0.067}, "electron_density_of_states_mass_mₑ": 0.071, "effective_density_of_conduction_states_at_300_K_per_cm3": 4.7e+17, "conduction_bottom_at": "Γ", "distance_to_the_next_conduction_band_eV": 2.93, "hole_mass_mₑ": 0.94, "hole_masses_by_direction_mₑ": {"in the ab plane": 1.1, "along c": 0.7}, "hole_density_of_states_mass_mₑ": 1.5, "effective_density_of_valence_states_at_300_K_per_cm3": 4.6e+19, "valence_top_at": "Γ", "distance_to_the_next_valence_band_eV": 0.09}, "structure": {"cell": {"a": 4.97, "c": 9.271}, "sites": [["Cd", "2a", 0, 0, 0], ["In", "4d", 0, 0.5, 0.25], ["Ge", "2b", 0, 0, 0.5], ["N", "8i", 0.2158, 0.2158, 0.3821]], "relaxed_in": "r²SCAN", "starting_structure": "a calculated one from the Alexandria database"}, "ground_state": {"method": "r²SCAN", "program": "dft", "energy_above_hull_meV_per_atom": 13, "magnetic_order": "none"}, "notes_on_the_results": {"notes": ["The gap of these bands, 0.45 eV, is well under HSE06's with spin–orbit coupling, 1.15, so a light band's mass is probably too light.", "The remaining notes are on the crystal's structure and ground state.", "In r²SCAN, a gap as narrow as this crystal's is often half the real one, or less."], "on_the_method": {"known_error": "These bands' gap is far from HSE06's, which our tests don't cover, and a light band's mass can then be off by a factor of two or more."}}, "run_times": {"this_property": ["r²SCAN single point with band energies, 3 runs (8 atoms, 200 k-points): from 14 s (bands at 50 k-points) to 22 s (bands at 238 k-points) on 4 vCPUs (AMD EPYC), summing to 52 s.", "r²SCAN single point with band energies, 3 runs (8 atoms, 200 k-points): from 7 s (bands at 254 k-points) to 12 s (bands at 320 k-points) on 16 vCPUs (AMD EPYC), summing to 28 s.", "BoltzTraP2, band interpolation and Boltzmann transport (8 atoms, 4 bands, 671 irreducible k-points): 30 s on 4 vCPUs (AMD EPYC).", "Together these used 13 vCPU-minutes."]}}